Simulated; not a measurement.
{"formula": "Ca2GaAlO5", "space_group": "Ima2", "property": "Bader charges", "method": {"name": "r²SCAN, with Bader's analysis of the density", "program": "our DFT code", "known_error": "In our tests on over 100 crystals, our DFT code's and VASP's mean charges of an element differed by 0.01 e in the median, and by about 0.3 e at most, in perchlorates, where our DFT code's match a calculation with all the electrons."}, "notes": ["Sites are numbered by element in the order of the structure's list, and are given only where an element's atoms differ by 0.05 e or more.", "A Bader charge is not an oxidation state: in a salt it's usually smaller, and in an alloy it also counts how the atoms share the space.", "Our own script averages the atoms' charges, and gives any maximum of the density on a bond between two like atoms of a non-metal or metalloid to those atoms.", "The remaining notes are on the crystal's structure and ground state.", "The gap in r²SCAN is typically 20 to 30% too narrow, by our tests."], "values": {"mean_charges_e": {"Ca": 1.58, "Ga": 1.88, "Al": 2.59, "O": -1.53}, "charges_of_unlike_sites_e": {"O1": -1.4, "O2": -1.64, "O3": -1.48}, "mean_basin_volumes_Å3": {"Ca": 11.1, "Ga": 9.2, "Al": 3.2, "O": 13.8}}, "structure": {"cell": {"a": 14.725, "b": 5.388, "c": 5.236}, "sites": [["Ca", "8c", 0.1056, 0.0222, 0], ["Ga", "4b", 0.25, 0.5685, 0.0443], ["Al", "4a", 0, 0, 0.4926], ["O", "4b", 0.25, 0.6117, 0.4026], ["O", "8c", 0.0095, 0.7475, 0.2435], ["O", "8c", 0.1375, 0.0549, 0.4733]], "relaxed_in": "r²SCAN", "starting_structure": "a calculated one from the Open Quantum Materials Database"}, "ground_state": {"method": "r²SCAN", "program": "our DFT code", "energy_above_hull_meV_per_atom": 0, "magnetic_order": "none"}, "run_times": {"this_property": ["Our DFT code, r²SCAN single point with Bader charges (18 atoms, 200 k-points): 28 s on 4 vCPUs (AMD EPYC)."]}}